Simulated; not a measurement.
{"formula": "Hf2(PO4)2(SO4)", "space_group": "Cc", "property": "refractive index and optical absorption", "method": {"name": "r²SCAN by independent particles, moved to HSE06's gap, without excitons, local fields, phonons or spin–orbit coupling", "program": "dft", "known_error": "In our tests on 54 crystals with direct gaps over 1.2 eV, it missed the refractive index measured below the gap by 3% on average, while Abbe numbers were about a quarter too high, and absorption near the edge was often only half the measured."}, "notes": ["The onsets share the error of HSE06's gap. In our tests on 19 crystals other than halides to which it gave over 6 eV, HSE06 missed the measured gap, mostly an edge of absorption, by 0.65 eV on average, and was usually too narrow.", "Coordinates of k are in the reciprocal axes of the conventional cell.", "The remaining notes are on the crystal's structure and ground state.", "The gap in r²SCAN is typically 20 to 30% too narrow, by our tests."], "values": {"refractive_index_at_long_wavelengths": 1.62, "electronic_permittivity": 2.61, "refractive_index_at_589_nm": 1.63, "refractive_index_at_589_nm_by_polarisation": {"at 51° from a": 1.63, "along b": 1.64, "at 16° from c": 1.64}, "birefringence_at_long_wavelengths": 0.011, "birefringence_at_589_nm": 0.012, "abbe_number": 57, "onset_of_direct_absorption_at_1_per_μm_eV": 6.96, "onset_above_band_gap_eV": 0.06, "onset_of_direct_absorption_at_10_per_μm_eV": 7.2, "direct_absorption_at_589_nm_per_μm": 0, "efficiency_of_an_ideal_solar_cell_0.5_μm_thick_by_direct_absorption_percent": 0.0}, "structure": {"cell": {"a": 15.363, "b": 8.843, "c": 9.178, "beta": 124.27}, "sites": [["Hf", "4a", 0, 0.2397, 0], ["Hf", "4a", 0.2163, 0.2516, 0.6455], ["P", "4a", 0.1081, 0.0335, 0.8229], ["P", "4a", 0.2479, 0.3921, 0.3245], ["S", "4a", 0.4642, 0.1054, 0.8215], ["O", "4a", 0.0383, 0.1346, 0.8528], ["O", "4a", 0.0341, 0.0641, 0.1603], ["O", "4a", 0.0578, 0.3263, 0.4772], ["O", "4a", 0.1481, 0.3238, 0.1642], ["O", "4a", 0.1771, 0.0674, 0.483], ["O", "4a", 0.1761, 0.1324, 0.7888], ["O", "4a", 0.2485, 0.3671, 0.49], ["O", "4a", 0.2497, 0.4378, 0.7953], ["O", "4a", 0.3451, 0.3168, 0.3492], ["O", "4a", 0.3718, 0.1765, 0.804], ["O", "4a", 0.4614, 0.0576, 0.3474], ["O", "4a", 0.4623, 0.1299, 0.6622]], "relaxed_in": "r²SCAN", "starting_structure": "a calculated one from the Materials Project"}, "ground_state": {"method": "r²SCAN", "program": "dft", "energy_above_hull_meV_per_atom": 0, "magnetic_order": "none"}, "notes_on_the_results": {"notes": ["Every transition is moved up by 1.24 eV, which makes the least direct gap 6.95 eV, as in HSE06. The band gap in HSE06 is 6.90 eV, and without phonons nothing is absorbed between the two.", "The transition across r²SCAN's least direct gap, at a point near k = (0, 0.33, 0), is forbidden or nearly so: its Kane energy 2|p|²/m is under 0.01 eV. The first transition at that point whose mean Kane energy is 1 eV or more lies 0.65 eV higher.", "Some polarisation reaches 1 per μm at 6.95 eV, and at 7.10 eV all of them do, a spread of 0.16 eV. The first polarisation lies along c and the last perpendicular to the bc plane, 89° apart.", "Up to 14 eV, the mean ε₂, smoothed by 0.1 eV, has peaks of 3.1 at 8.2 eV, 1.8 at 9.3 eV and 2.6 at 12.6 eV.", "Spin–orbit coupling, which is left out, narrows the band gap by 0.06 eV, but hardly changes the least direct one."]}, "run_times": {"this_property": ["HSE06 single point with band energies (34 atoms, 16 k-points, bands at 6 k-points): 74 s on 16 vCPUs (AMD EPYC).", "r²SCAN single point with independent-particle optics (34 atoms, 36 k-points, 275 bands, k·p interpolation between the k-points): 66 s on 16 vCPUs (AMD EPYC).", "r²SCAN single point with independent-particle optics (34 atoms, 36 k-points, 1 k-point for the optics, 93 empty bands): 29 s on 16 vCPUs (AMD EPYC).", "Together these used 45 vCPU-minutes."]}}